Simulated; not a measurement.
{"property": "capture of carriers at a defect's level", "host": "diamond", "formula": "C", "space_group": "Fd-3m", "defect": "Al on a site of C next to Be on a site of C", "symbol": "Al_C–Be_C", "level": "(0/-1)", "series": ["Capture at the levels of Al_C–Be_C in diamond", "Capture at the (0/-1) level of Al_C in diamond, alone and with a neighbouring defect", "Capture at the (0/-1) level of Be_C in diamond, alone and with a neighbouring defect"], "method": "Every value is calculated by DFT, and not measured, in our plane-wave PAW DFT code. Each is under its method's name: the screened hybrid HSE06; DD-r²SCAN, which is r²SCAN with a share of 1/ε∞ = 0.173 of unscreened exact exchange; the middle-range hybrid HISS; or plain r²SCAN, whose gap is too narrow. The cell has 216 sites, on r²SCAN's lattice, with a shifted 2×2×2 k-mesh and smooth cutoffs centred on 390 eV (HSE06, DD-r²SCAN, HISS and r²SCAN). Each charge's start came from a search of many sites, shapes and spins in r²SCAN and HSE06, on an earlier build. HSE06 relaxed those starts. To find two states that a downhill path joins, one charge's structure is then given the other charge and relaxed. Each method relaxed both states at those spins, and followed each along the line through the minima, with closed shells kept unpolarised. Lower electronic states were searched for at both minima's structures, and not at the other points. The points take a looser SCF tolerance than the default, which moved a test's energy by under 0.2 meV. Where the carrier leaves its orbital on the defect, the difference of the two curves is extended as a straight line. Levels have Kumagai and Oba's correction (Phys. Rev. B 89, 195205), and count from that method's own band edges. Cross-sections follow Alkauskas, Yan and Van de Walle (Phys. Rev. B 90, 075202), on each method's anharmonic curves. All take HSE06's electron–phonon coupling with the bands within 26 meV of the edge, uncorrected for the cell's charge, and a point charge's Sommerfeld factor at HSE06's harmonic mean mass. That analysis is by our own code. There is no spin–orbit coupling, dispersion term, vibrational entropy or narrowing of the gap by vibrations.", "lab_check": {"result": "This kind missed most of the marks that were set before it was compared with measurements. Only its levels passed. The figures are HSE06's, mostly for Si, Ge and GaN, and no gate oxide or silicon nitride was checked.", "levels": "Passed in HSE06 and DD-r²SCAN, and missed in the other two. 55 of 57 were found, and missed by 0.13 eV on average (10% of the gap), and by up to 0.67. DD-r²SCAN's missed by 0.13, HISS's by 0.18 and r²SCAN's by 0.28. Differences within a host missed by 0.14 eV, which is 90% of their mean size, though those over 0.2 eV had the right sign in 93% of pairs. The only three in oxides (Ga₂O₃ and ZnO) were all about 0.4 eV too shallow (34 to 71% of their depth). HSE06's gaps of GaN and AlN are 8% too narrow, and the other hybrids' 5 to 16% too wide. Oxides' gaps may be further off.", "relaxation_energies": "Missed. 20 were too large by 0.17 eV on average (53% of the measured mean), as an offset and not a factor, and the other hybrids' were larger still. In GaN about 0.07 eV of that comes from how the measured ones are defined. Changes within a host were good to 28%, and those over 0.1 eV had the right sign in 96% of pairs. Ten phonon energies were 37% too low, largely as they leave out the ions beyond the cell.", "light": "Missed. All 16 energies were too low, by 0.45 eV on average (17%; DD-r²SCAN's missed by 12% and HISS's by 11%) and by up to 1.3 in ZnO, though changes over 0.2 eV within a host all had the right sign. Ten widths in GaN were within 11% on average, but their order was unreliable.", "cross_sections": "Missed badly. 30 of 44 got a value. The 16 that release under three times their relaxation energy were off by a median factor of 10, and by up to 10⁵. The other 14 were off by a median factor of about 6,000, and by up to 10¹⁰ or more, nearly all too low, as were all 7 at attractive centres.", "barriers": "Missed. The cross-sections' own had a value for only 11, which missed by 0.02 eV on average, or as much as their size. Of the 16 classical barriers on the curves, 8 were under 0.1 eV, and the rest were 0.12 to 2.3 eV. So a high barrier or a small cross-section here doesn't show that the real capture is slow."}, "known_error": "A random sample, of 69 levels of 25 defects, was repeated in HSE06 in a cell about twice as large, at one k-point. In gaps over 2 eV the levels moved by 0.3% of the gap on average, the relaxation energies by 1.5% of their mean and the barriers by 5% of theirs. In narrower gaps those were 1.3%, 7% and 27%, the last mostly in a few cases. Cross-sections typically moved under twofold, but at worst by over 10⁵ (in Ge). By the later, fuller set of those repeats, about one in nine distances between the minima, and one in seven Huang–Rhys factors, moved by 10% or more. Searching 26 crossings in all coordinates changed their barriers by about 20% of their mean, and lowered 5 by over 0.1 eV. In a small cell, VASP's HSE06 repeated 172 sums of the two relaxation energies to 0.3% of their mean in the wider gaps, and to 0.5% in the narrower. In one more it ended in another electronic state, and was 55% higher. A barrier that rests on an extended curve is rough. Searching 61 defects again, with three times the random moves, found a lower state at 7 of their 183 stable charges (4%).", "definitions": "Q is the mass-weighted distance along the straight line from the higher charge's minimum (x = 0) to the lower's (x = 1). A charge's relaxation energy is its energy at the other's structure above its own minimum. Its phonon energy is from the cell's curvature along Q about that minimum, and its Huang–Rhys factor counts the phonons in its relaxation. A barrier on the curves is the least classical energy at which the two states meet, with the carrier at its band's edge. Tunnelling or a crossing off the line can make a real activation energy far lower, and a repulsive centre's field adds to it. Marcus's is (released − λ)²/4λ, for the mean relaxation energy λ, where the two are within twofold. A capture is inverted if it releases more than the final charge's relaxation energy. Light's energies are vertical ones, between the level and that band's edge. They're given where they lie in the gap and both charges keep the carrier on the defect, and don't show that it glows. A width is at half height, for a Gaussian. It takes one vibration along the line for all those in the cell, and so is narrower than they would give wherever soft and stiff ones both take part. A cross-section is for direct capture by many phonons alone, into one final structure, and is the coefficient over √(3kT/m), with the density-of-states mass. It leaves out capture through excited or hydrogen-like states, other vibrations, Auger capture and light, so a real one can be far larger. The carrier is taken to be in its band, though many oxides trap holes by themselves. A host's atom between the sites, with an empty site beside it, has sometimes just swung aside by about 1 Å, with its bonds whole. A small v is a vacancy.", "notes_with_values_in_HSE06_unless_they_name_another_method": ["Some of these results are doubtful; see the notes after them."], "band_gap_eV": {"HSE06": 5.29, "DD-r²SCAN": 5.59, "HISS": 6.02, "r²SCAN": 4.36}, "level_above_valence_band_eV": {"HSE06": 1.26, "DD-r²SCAN": 1.38, "HISS": 1.46, "r²SCAN": 0.92}, "distance_between_the_minima_u½Å": {"HSE06": 0.72, "DD-r²SCAN": 0.73, "HISS": 0.82, "r²SCAN": 0.61}, "longest_move_of_an_atom_Å": {"HSE06": 0.11, "DD-r²SCAN": 0.11, "HISS": 0.13, "r²SCAN": 0.09}, "states": [{"charge": 0, "net_spin_μB": 1, "structure_in_HSE06": "One Be lies 0.91 Å from a 4-fold site of C, with 6 C at 1.63 to 1.89 Å and 1 Al at 1.94 Å. One Al lies 0.51 Å from a 4-fold site of C, with 6 C at 1.88 to 2.20 Å and 1 Be at 1.94 Å. Those two atoms are 1.94 Å apart.", "relaxation_is_a_rough_one_from_an_extended_curve_in": "r²SCAN", "relaxation_energy_eV": {"HSE06": 0.25, "DD-r²SCAN": 0.27, "HISS": 0.34}, "phonon_energy_meV": {"HSE06": 64, "DD-r²SCAN": 64, "HISS": 65, "r²SCAN": 61}, "Huang_Rhys_factor": {"HSE06": 3.9, "DD-r²SCAN": 4.1, "HISS": 5.3, "r²SCAN": 2.1}}, {"charge": -1, "net_spin_μB": 0, "structure_in_HSE06": "One Be lies 0.82 Å from a 4-fold site of C, with 6 C at 1.62 to 1.94 Å and 1 Al at 1.96 Å. One Al lies 0.41 Å from a 4-fold site of C, with 6 C at 1.86 to 2.26 Å and 1 Be at 1.96 Å. Those two atoms are 1.96 Å apart.", "relaxation_energy_eV": {"HSE06": 0.31, "DD-r²SCAN": 0.33, "HISS": 0.42, "r²SCAN": 0.23}, "phonon_energy_meV": {"HSE06": 73, "DD-r²SCAN": 75, "HISS": 76, "r²SCAN": 72}, "Huang_Rhys_factor": {"HSE06": 4.2, "DD-r²SCAN": 4.5, "HISS": 5.5, "r²SCAN": 3.1}}], "electron_capture": {"reaction": "Al_C–Be_C(0) + e⁻ → Al_C–Be_C(-1)", "centre": "neutral", "energy_released_eV": {"HSE06": 4.03, "DD-r²SCAN": 4.21, "HISS": 4.56, "r²SCAN": 3.44}, "barrier_on_the_curves_eV": {"HSE06": "over 2.5", "DD-r²SCAN": "over 2.5", "HISS": "over 2.5", "r²SCAN": "over 2.5"}, "Marcus's_barrier_eV": {"HSE06": "over 2.5", "DD-r²SCAN": "over 2.5", "HISS": "over 2.5", "r²SCAN": "over 2.5"}, "emitted_light_eV": {"HSE06": 3.72, "DD-r²SCAN": 3.88, "HISS": 4.14, "r²SCAN": 3.22}, "its_width_at_0_K_eV": {"HSE06": 0.36, "DD-r²SCAN": 0.37, "HISS": 0.42, "r²SCAN": 0.31}, "absorbed_light_that_frees_the_carrier_eV": {"HSE06": 4.28, "DD-r²SCAN": 4.47, "HISS": 4.9}, "doubts_on_the_cross_section": "In HSE06 the capture releases over three times its relaxation energy, where one vibration gives far too little, and other routes usually take over.", "direct_multiphonon_cross_section_at_300_K_cm²": {"HSE06": "under 1e-24", "DD-r²SCAN": "under 1e-24", "HISS": "under 1e-24", "r²SCAN": "under 1e-24"}, "in_HSE06": {"coupling_eV_per_u½Å": 0.026, "coupling_taken_at": "Al_C–Be_C(0)", "Sommerfeld_factor_at_300_K": 1.0}}, "hole_capture": {"reaction": "Al_C–Be_C(-1) + h⁺ → Al_C–Be_C(0)", "centre": "attractive", "energy_released_eV": {"HSE06": 1.26, "DD-r²SCAN": 1.38, "HISS": 1.46, "r²SCAN": 0.92}, "barrier_rests_on_an_extended_curve_in": "HSE06, DD-r²SCAN, HISS and r²SCAN", "Marcus's_barrier_eV": {"HSE06": 0.86, "DD-r²SCAN": 0.97, "HISS": 0.76, "r²SCAN": 0.78}, "emitted_light_eV": {"HSE06": 1.01, "DD-r²SCAN": 1.11, "HISS": 1.12}, "its_width_at_0_K_eV": {"DD-r²SCAN": 0.29, "HISS": 0.33}, "absorbed_light_that_frees_the_carrier_eV": {"HSE06": 1.57, "DD-r²SCAN": 1.71, "HISS": 1.88, "r²SCAN": 1.14}, "doubts_on_the_cross_section": "In HSE06 the capture releases over three times its relaxation energy, where one vibration gives far too little, and other routes usually take over. An attractive centre often captures much faster through its hydrogen-like states.", "direct_multiphonon_cross_section_at_300_K_cm²": {"HSE06": 1.5e-18, "DD-r²SCAN": 9e-20, "HISS": 8.7e-19, "r²SCAN": 4.1e-19}, "its_range_among_the_hybrids_in_decades": 1.2, "in_HSE06": {"coupling_eV_per_u½Å": 0.17, "coupling_taken_at": "Al_C–Be_C(0)", "Sommerfeld_factor_at_300_K": 16.0, "coefficient_at_300_K_cm³_per_s": 2.3e-11, "cross_section_cm²": {"150 K": 1.7e-18, "450 K": 2.7e-18}, "its_activation_energy_near_300_K_eV": 0.02}}, "agreement_between_methods": {"the_level_lies": {"in the gap's lower half": "HSE06, DD-r²SCAN, HISS and r²SCAN"}, "the_lower_barrier_on_the_curves_is": {"the hole's": "HSE06, DD-r²SCAN, HISS and r²SCAN"}, "the_electron's_capture_is": {"inverted": "HSE06, DD-r²SCAN, HISS and r²SCAN"}, "the_hole's_capture_is": {"inverted": "HSE06, DD-r²SCAN, HISS and r²SCAN"}, "range_of_λ_among_the_hybrids_as_percent_of_its_mean": 31}, "atoms_in_HSE06": {"orbital_that_takes_the_carrier": "By Löwdin's projections at x = 0.5 and one k-point, which can make like atoms differ, it has 35% on C9 (mostly p), 8% on C5 (mostly p) and 8% on C4 (mostly p), and 11% on the half of the atoms that is furthest from the defect.", "bonds_and_near_distances_that_change_most_Å_from_0_to_-1": ["C9–Al1 1.983 → 1.858", "C3–Al1 2.156 → 2.261", "C2–Al1 2.204 → 2.261", "C1–Al1 2.205 → 2.261", "C7–Be1 1.886 → 1.935", "C6–Be1 1.886 → 1.935"], "columns": "atom | place at x = 0, in Å from the defect's middle | move to x = 1, in Å | moments at x = 0 and 1, in μB", "nearest_atoms": ["Be1 | -0.58 0.55 -0.55 | 0.06 -0.04 0.04 | 0.01 0.00", "Al1 | 0.58 -0.55 0.55 | 0.02 -0.08 0.08 | 0.08 0.00", "C1 | -0.97 0.95 0.98 | 0.00 0.00 0.00 | 0.01 0.00", "C2 | -0.97 -0.98 -0.95 | 0.00 0.00 0.00 | 0.01 0.00", "C3 | 0.96 0.95 -0.95 | 0.00 0.00 0.00 | 0.02 0.00", "C4 | 1.77 -1.84 -0.14 | 0.02 0.02 -0.01 | 0.06 0.00", "C5 | 1.77 0.14 1.84 | 0.02 0.01 -0.02 | 0.07 0.00", "C6 | -1.85 -0.01 -1.83 | 0.00 0.00 0.01 | 0.00 0.00", "C7 | -1.85 1.83 0.01 | 0.00 -0.01 0.00 | 0.00 0.00", "C8 | -0.02 1.83 -1.83 | 0.00 0.00 0.00 | 0.00 0.00", "C9 | -0.17 -1.85 1.85 | -0.01 0.03 -0.03 | 0.32 0.00"]}, "curves_in_HSE06": {"columns": "x | Q in u½Å | the cell's energy in eV above its own minimum, of Al_C–Be_C(0) | of Al_C–Be_C(-1). Brackets mark a point that the curve leaves out, as one charge's electrons are changing their state there or before it, and a dash one that wasn't obtained.", "points": ["-3.21 | -2.31 | 2.609 | 4.795", "-2.37 | -1.70 | 1.403 | 3.137", "-1.55 | -1.11 | 0.600 | 1.857", "-0.75 | -0.54 | 0.139 | 0.905", "0.00 | 0.00 | 0.000 | 0.309", "0.25 | 0.18 | 0.016 | 0.177", "0.50 | 0.36 | 0.063 | 0.080", "0.75 | 0.54 | 0.141 | 0.020", "1.00 | 0.72 | (0.252) | 0.000", "1.66 | 1.19 | (0.453) | 0.150", "2.31 | 1.66 | – | 0.617", "2.94 | 2.11 | – | 1.418", "3.58 | 2.57 | – | 2.619"]}, "host_crystal": {"primitive_cell_Å": ["0.0000 1.7799 -1.7799", "-1.7799 -1.7799 0.0000", "0.0000 1.7799 1.7799"], "supercell_matrix": [[-3, 0, 3], [-3, 0, -3], [-3, -6, -3]], "nearest_image_Å": 10.7, "means_over_directions_in_r²SCAN": {"optical_permittivity": 5.78, "static_permittivity": 5.78}, "masses_of_one_band_and_valley_in_HSE06": {"electron": {"density_of_states": 0.48, "harmonic_mean": 0.37}, "hole": {"density_of_states": 0.61, "harmonic_mean": 0.33}}}, "notes_on_the_results": {"notes_with_values_in_HSE06_unless_they_name_another_method": ["In HSE06 the carrier changes its orbital on the defect between the minima. The curves keep to one orbital, so barriers beyond that change are less sure."]}, "run_times": ["HSE06 relaxation and search for lower electronic states in our DFT code, 3 runs (216 atoms): 24 to 33 s each on one H100.", "HSE06 in our DFT code: both charges' relaxations, the points of both curves, and the searches for lower electronic states (216 atoms): 225 s on one H100.", "HSE06 relaxation of the perfect supercell, and band edges in the primitive cell, in our DFT code (216 atoms): 9 s on one H200.", "HSE06 electron–phonon couplings with the band edges in our DFT code (216 atoms): 98 s on one H100.", "DD-r²SCAN in our DFT code: both charges' relaxations, the points of both curves, and the searches for lower electronic states (216 atoms): 238 s on one H100.", "DD-r²SCAN relaxation of the perfect supercell, and band edges in the primitive cell, in our DFT code (216 atoms): 15 s on one H200.", "HISS in our DFT code: both charges' relaxations, the points of both curves, and the searches for lower electronic states (216 atoms): 234 s on one H100.", "HISS relaxation of the perfect supercell, and band edges in the primitive cell, in our DFT code (216 atoms): 27 s on one H200.", "r²SCAN in our DFT code: both charges' relaxations, the points of both curves, and the searches for lower electronic states (216 atoms): 903 s on 32 vCPUs (AMD EPYC 9755).", "r²SCAN relaxation of the perfect supercell, and band edges in the primitive cell, in our DFT code (216 atoms): 27 s on 32 vCPUs (Intel Xeon)."]}